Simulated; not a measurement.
{"formula": "GdFe3(BO3)4", "space_group": "R32", "property": "the elastic constants, and the bulk, shear and Young's moduli", "method": {"name": "small strains, starting from the crystal as relaxed in BLYP", "program": "our DFT code", "run_in": "BLYP", "as_run": ["Our DFT code strained the relaxed crystal, in BLYP."], "by_quantity": ["bulk modulus: BLYP, Hill's mean"], "in_general": "The cell is strained slightly along each independent direction, its atoms are relaxed, and the elastic constants are read from the stresses, in the ground state's own method and magnetic order. The moduli are Hill's means for a dense polycrystal at 0 K. They say how a perfect crystal gives at first, and nothing of when it yields or breaks. Our DFT code, VASP or ABINIT gives the forces and stresses, and our own scripts fit the constants to them. Outside our DFT code they also relax the atoms, and they correct VASP's stress for its cutoff."}, "notes": ["Our DFT code strained the relaxed crystal, in BLYP."], "structure": {"cell": {"a": 9.703, "c": 7.8}, "sites": [["Gd", "3a", 0, 0, 0], ["Fe", "9d", 0.5479, 0, 0], ["B", "3b", 0, 0, 0.5], ["B", "9e", 0.4499, 0, 0.5], ["O", "9e", 0.5928, 0, 0.5], ["O", "9e", 0.8569, 0, 0.5], ["O", "18f", 0.0221, 0.2103, 0.1825]], "relaxed_in": "BLYP", "starting_structure": "a measured one from the Crystallography Open Database"}, "values": {"bulk_modulus_in_GPa": 146, "shear_modulus_in_GPa": 50, "Young's_modulus_in_GPa": 135}, "notes_on_the_results": {"notes": ["Elastic constants in GPa (atoms relaxed under strains of about 1%, x along a and y in the plane of a and b): C₁₁ = 272, C₁₂ = 154, C₁₃ = 85.0, C₃₃ = 181, C₄₄ = 39.3, C₁₄ = 15.6.", "A polycrystal, by Hill's mean: bulk modulus 146 GPa, shear modulus 50.0 GPa, Young's modulus 135 GPa, Poisson's ratio 0.35."]}, "run_times": {"this_calculation": ["Our DFT code, BLYP relaxation in a fixed cell for the elastic constants, 5 runs (40 atoms, 175 k-points, spin-polarised): from 47 s (3 steps) to 4.0 min (6 steps) on 16 vCPUs, summing to 12 min.", "Our DFT code, BLYP single point for the elastic constants (40 atoms, 175 k-points, spin-polarised): 36 s on 16 vCPUs (Intel Xeon).", "Together these used 3.3 vCPU-hours."]}}